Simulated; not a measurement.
{"formula": "DyVO4", "space_group": "I4_1/amd", "property": "relaxed structure and ground state", "method": {"name": "r²SCANh", "program": "our DFT code", "in_general": "The crystal is relaxed with density functional theory in our DFT code, a plane-wave PAW code, using r²SCANh, a hybrid of r²SCAN with a tenth of exact exchange, with spin. DFT starts from a learned potential's guess (PET-MAD or PET-OMat) where that lies near the starting structure, and from the starting structure too where the guess goes far. A few collinear magnetic orders are tried wherever a moment survives, and the relaxation keeps the starting symmetry unless such an order lowers it. All this is at 0 K, for perfectly ordered crystals, without zero-point energy, spin–orbit coupling, a Hubbard U or long-range dispersion forces. Here r²SCAN relaxes each crystal first and searches its magnetic orders. r²SCANh then relaxes it again on a coarser k-mesh, and its energy is corrected to the usual mesh by the change that r²SCAN shows between the two. That leaves an error of about 2 meV per atom in an insulator, and up to 20 in a metal. Where both functionals give a crystal no moments and a gap of over 0.15 eV, and r²SCAN shows that the coarser mesh displaces its structure, that is corrected in the same way.", "caveats": ["Holding 4f in the core can leave false steps in formation energy against La and Lu, which keep it in the valence. We haven't measured them in r²SCANh. A frozen 4f shell overstates the lanthanides' contraction. In our r²SCAN tests against measured cells, insulators' volumes were typically 2% too large with Pr or Nd and 1 to 2% too small with Dy to Tm, against 0.5% too large with Y, La or Lu.", "Our PAW files hold the 4f electrons of Dy in the core, as those of a trivalent ion, so its 4f moments and levels are left out unless a method treats that shell by name."]}, "notes": ["Dy is calculated as trivalent, with its 4f electrons held in the core, so their moment and levels are left out. Its PAW file is pslibrary's, regenerated by Quantum ESPRESSO 7.5's atomic code with an added f projector that was set by agreement with VASP.", "Holding 4f in the core can leave false steps in formation energy against La and Lu, which keep it in the valence. We haven't measured them in r²SCANh. A frozen 4f shell overstates the lanthanides' contraction. In our r²SCAN tests against measured cells, insulators' volumes were typically 2% too large with Pr or Nd and 1 to 2% too small with Dy to Tm, against 0.5% too large with Y, La or Lu."], "values": {"volume_Å3_per_atom": 13.16, "density_g_per_cm3": 5.84, "band_gap_eV": 4.26, "least_direct_gap_eV": 4.26, "magnetic_order_without_4f_moments": "none"}, "structure": {"origin_choice": 2, "cell": {"a": 7.105, "c": 6.256}, "sites": [["Dy", "4a", 0, 0.75, 0.125], ["V", "4b", 0, 0.25, 0.375], ["O", "16h", 0, 0.0663, 0.2012]], "relaxed_in": "r²SCANh", "starting_structure": "a measured one from the Crystallography Open Database", "before_relaxation": {"space_group": "I4_1/amd", "origin_choice": 2, "cell": {"a": 7.143, "c": 6.313}, "sites": [["Dy", "4a", 0, 0.75, 0.125], ["V", "4b", 0, 0.25, 0.375], ["O", "16h", 0, 0.065, 0.199]]}}, "measured": ["Measured at an unlisted temperature: a = 7.143 Å and c = 6.313 Å (Fuess and Kallel, Journal of Solid State Chemistry 5, 11, 1972; COD 1526060). The relaxed volume is 1.9% smaller. In the measured cell, the relaxed fractional coordinates put every atom within 0.02 Å of its measured place."], "notes_on_the_results": {"notes": ["Relaxed DyVO₄: space group I4_1/amd, 12 atoms in the primitive cell, 13.16 Å³ per atom, 5.84 g/cm³", "Neighbours: Dy has 8 O (4 at 2.30 and 4 at 2.42 Å) [distorted DyO₈ triangular dodecahedron]. V has 4 O at 1.70 Å [VO₄ tetrahedron, angles 100 to 114°]. O has 1 V at 1.70 Å and 2 Dy at 2.30 and 2.42 Å. The shortest Dy–V distance is 3.13 Å, Dy–Dy 3.88 Å and V–V 3.88 Å.", "Formation energy: −3.330 eV per atom, from hcp Dy (space group P6_3/mmc, with weak ferromagnetic 5d moments in r²SCANh), bcc V (space group Im-3m) and O₂ molecules.", "Magnetism: no moments. Dy's 4f moment is left out, since its 4f electrons are held in the core.", "r²SCAN had relaxed the crystal to 13.25 Å³ per atom.", "Band gap (r²SCANh): 4.26 eV, direct, at Γ. On this structure r²SCAN's gap is 3.39 eV, and direct."]}, "run_times": {"this_calculation": ["Our DFT code, r²SCAN single point, 4 runs (12 atoms): from 2 s (3×3×3 k-mesh) to 10 s (4×4×4 k-mesh, spin-polarised) on 4 vCPUs, summing to 22 s.", "Our DFT code, r²SCAN relaxation (12 atoms, 4×4×4 k-mesh, 5 steps): 16 s on 4 vCPUs (AMD EPYC).", "Our DFT code, r²SCANh relaxation (12 atoms, 3×3×3 k-mesh, 5 steps): 26 s on one H100 GPU.", "Our DFT code, r²SCAN single point with band energies (12 atoms, 4×4×4 k-mesh, bands at 60 k-points): 3 s on 16 vCPUs (Intel Xeon).", "Our DFT code, r²SCAN single point with band energies, 2 runs (12 atoms, 4×4×4 k-mesh): 6 s (bands at 10 k-points) and 10 s (bands at 9 k-points) on 4 vCPUs (Intel Xeon).", "Our DFT code, r²SCANh single point with band energies (12 atoms, 32 k-points, bands at 1 k-point): 20 s on 16 vCPUs (Intel Xeon 6975P-C).", "Together these used 9.7 vCPU-minutes and 26 s of an H100."]}}